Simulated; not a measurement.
{"formula": "TlMnSnBr6", "space_group": "P312", "property": "magnetic ground state among collinear orders", "method": {"name": "r²SCAN+U+rVV10 (U = 1.7 eV on Mn)", "program": "dft", "known_error": "On oxides and halides with a U in our tests, it told rightly whether a magnet has a net moment or is an antiferromagnet in 158 of 184, missed measured ordered moments by 0.3 μB on average, and gave an order to 10 of 11 that really have none. Its competing phases and elements may have used any of our builds. Put on one zero, their energies agreed within 0.13 meV per atom in nine of ten, but about one magnetic run in fifty ended in another state."}, "notes": ["The moments are spins alone, and a site's is that within a sphere whose radius is about 0.4 of its atom's shortest bond.", "The values with spin–orbit coupling rest on a further run, with no atom moved and the spins started along c. All the others leave it out.", "In our tests on five chlorides and bromides, the gap in r²SCAN with a U was up to 1.5 eV too narrow."], "caution": "Some of these results are doubtful; see the notes after them.", "values": {"magnetic_order": "antiferromagnetic", "kind_of_order_is_decided_in_this_method": true, "net_moment_μB_per_formula_unit": 0.0, "site_moments_μB": {"Mn": [4.54, -4.54], "Sn": [0.23, -0.23], "Br": [0.06, -0.06]}, "with_spin_orbit": {"sizes_of_spin_moments_μB": {"Mn": 4.54, "Sn": 0.22}}, "without_it_on_the_same_k_points": {"sizes_of_spin_moments_μB": {"Mn": 4.54, "Sn": 0.23}}, "list_of_orders": [{"order": "the ground state's order (spins opposed in all of the Mn–Mn pairs at 6.99 Å and none at 7.06 Å)", "energy_meV_per_magnetic_atom": -4.3}, {"order": "parallel spins", "energy_meV_per_magnetic_atom": 0}, {"order": "spins opposed in all of the Mn–Mn pairs at 6.99 Å and 2/3 at 7.06 Å", "energy_meV_per_magnetic_atom": 19.8}, {"order": "spins opposed in none of the Mn–Mn pairs at 6.99 Å and 2/3 at 7.06 Å", "energy_meV_per_magnetic_atom": 21}]}, "structure": {"cell": {"a": 7.059, "c": 6.985}, "sites": [["Tl", "1a", 0, 0, 0], ["Mn", "1d", "1/3", "2/3", 0.5], ["Sn", "1f", "2/3", "1/3", 0.5], ["Br", "6l", 0.0094, 0.3758, 0.2738]], "relaxed_in": "r²SCAN+U+rVV10 (U = 1.7 eV on Mn)", "starting_structure": "a calculated one from the Alexandria database"}, "ground_state": {"method": "r²SCAN+U+rVV10", "program": "dft", "energy_above_hull_meV_per_atom": 85}, "notes_on_the_results": {"notes": ["By their coarse meshes of k-points, the list's energies can be several meV off.", "Spins are opposed in all of the Mn–Mn pairs at 6.99 Å and in none at 7.06 Å. The spins form alternating (001) layers, 7.0 Å apart. With its spins parallel, the net moment is 4.00 μB per formula unit, which counts the spin outside the spheres too.", "This is the lowest state found from four collinear starts. The list's distances and energies, per Mn, are from rougher runs with fewer k-points, on the structure relaxed from parallel spins. With the full k-points, and relaxed only where that promised a gain, this state lies 4.3 meV per Mn below parallel spins. Relaxing this order promised next to no gain, so its structure is the one to which the parallel start relaxed.", "The electrons with a U may settle in several states, and this is the lowest that a search found in this cell."]}}